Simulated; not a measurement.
{"formula": "FeRhPt", "space_group": "Cmcm", "property": "plasma frequency and Fermi velocity", "method": {"name": "r²SCAN", "program": "The DFT code and BoltzTraP2 26.3.1", "known_error": "In our tests on 28 metals, its plasma frequencies missed the measured ones by 13% in the median and were mostly too high, most of all in the magnets Fe and FeSn, at 1.7 and 2.6 times the measured."}, "notes": ["BoltzTraP2 interpolated the bands from 1035 irreducible k-points. The sums over the Fermi surface are at 300 K, without spin–orbit coupling. The plasma frequency is Drude's, unscreened. All electrons are taken to have one mean free path λ, which isn't calculated. Correlations that make electrons heavier are left out.", "These are the figures of the magnetic order that is given, and can change much with that order.", "The remaining notes are on the crystal's structure and ground state.", "r²SCAN puts the magnetic metals Cr, Fe and Co too low in energy beside many of their compounds, so one that has been made can seem unstable, most of all where that element is among its competing phases.", "The magnetic orders were compared without spin–orbit coupling, which is strong on Rh, and can change which is lowest.", "r²SCAN can give a metal moments that are too large, or that the real one lacks, and can choose the wrong order."], "values": {"plasma_frequency_eV": 4.63, "rms_fermi_velocity_1e5_m_per_s": 4.4, "resistivity_times_mean_free_path_1e-16_ohm_m2": 12.1, "lowest_plasma_frequency_eV": 3.62, "highest_plasma_frequency_eV": 5.14, "resistivity_times_mean_free_path_along_best_axis_1e-16_ohm_m2": 9.19, "resistivity_times_mean_free_path_along_worst_axis_1e-16_ohm_m2": 18.7, "spin_polarisation_of_current_percent": 29}, "structure": {"cell": {"a": 3.662, "b": 11.748, "c": 3.914}, "sites": [["Fe", "4c", 0, 0.0837, 0.25], ["Rh", "4c", 0, 0.4207, 0.25], ["Pt", "4c", 0, 0.7447, 0.25]], "relaxed_in": "r²SCAN", "starting_structure": "a calculated one from the Alexandria database"}, "ground_state": {"method": "r²SCAN", "program": "dft", "energy_above_hull_meV_per_atom": 54, "magnetic_order": "ferromagnetic"}, "notes_on_the_results": {"notes": ["The plasma frequency is 5.14 eV along c, 4.99 along a and 3.62 along b, with a root mean square of 4.63.", "The resistivity times λ is 9.19 × 10⁻¹⁶ Ω m² along c, 11.7 along a and 18.7 along b, with a harmonic mean of 12.1.", "The mean plasma frequency is 3.72 eV for the majority spin and 2.76 eV for the minority spin, which add in squares. In these sums the two spins have 0.23 and 0.36 states per eV and atom, with root-mean-square velocities of 5.63 and 3.37 × 10⁵ m/s. With one relaxation time, the current's spin polarisation is 29%, in favour of the majority spin."]}, "run_times": {"this_property": ["r²SCAN single point with band energies, 6 runs (6 atoms, 1,080 k-points, spin-polarised): from 15 s (bands at 156 k-points) to 21 s (bands at 320 k-points) on 16 vCPUs (AMD EPYC), summing to 1.9 min.", "BoltzTraP2, band interpolation and Boltzmann transport, 3 runs (6 atoms): from 17 s (13 bands, 156 irreducible k-points) to 28 s (14 bands, 1,035 irreducible k-points) on 4 vCPUs (AMD EPYC), summing to 68 s.", "Together these used 35 vCPU-minutes."]}}